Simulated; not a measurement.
{"formula": "NiGaBO4", "space_group": "Cmcm", "property": "band gap", "method": {"name": "HSE06, without phonons or spin–orbit coupling", "program": "dft", "known_error": "In our tests on 44 magnetic insulators of 3d metals, HSE06 missed the measured gap, mostly an edge of absorption, by 0.7 eV on average, and was usually too wide."}, "notes": ["Whether the gap is direct is judged in the zone of the magnetic cell, which is twice as large as the crystal's primitive cell and folds its bands.", "Excitations within a partly filled d shell can absorb light far below this gap.", "The remaining notes are on the crystal's structure and ground state.", "r²SCAN+U can choose the wrong magnetic order, or give one to a crystal that really has none."], "structure": {"cell": {"a": 5.4, "b": 8.215, "c": 5.637}, "sites": [["Ni", "4a", 0, 0, 0], ["Ga", "4c", 0, 0.3483, 0.25], ["B", "4c", 0, 0.6498, 0.25], ["O", "8f", 0, 0.2486, 0.5403], ["O", "8g", 0.219, 0.529, 0.25]], "relaxed_in": "r²SCAN+U (U = 2.4 eV on Ni)", "starting_structure": "a calculated one from the Alexandria database"}, "values": {"band_gap_eV": 4.59, "gap_type": "indirect", "least_direct_gap_eV": 4.79, "sizes_of_the_largest_moments_within_atomic_spheres_μB": {"Ni": 1.73}}, "ground_state": {"method": "r²SCAN+U", "program": "dft", "energy_above_hull_meV_per_atom": 93, "band_gap_eV": 3.39, "magnetic_order": "antiferromagnetic"}, "run_times": {"this_property": ["HSE06 single point with band energies (28 atoms, 24 k-points, bands at 4 k-points, spin-polarised): 59 s on 16 vCPUs (AMD EPYC)."]}}